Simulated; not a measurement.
{"material": "amorphous SiO₂/largely crystalline HfO₂ with an oxide layer of 75% Ho and 25% Ba", "family": "dipole layers between amorphous silica and largely crystalline hafnia", "design": {"dopant": "Ba", "codopant": "Ho", "share": 75}, "added_cations_1e14_per_cm2": {"Ba": 1.81, "Ho": 5.44}, "method": "Learned potentials made this structure. NEP89 quenched the two films, and PET-MAD relaxed them, and then, with every mass set to 25 u, melted the middle of the stack at 5000 K, held it at 3200 K for 4.5 ps, cooled it to 1400 K in 9 ps and then to 100 K, and relaxed it. r²SCAN in our DFT code at 500 eV (PAW, Γ point, dipole correction) then relaxed it for up to 12 steps, towards 0.12 eV/Å. Atoms tagged 0 stayed where the potentials put them, and those tagged 2 moved as one body. The undoped stacks' and crystalline oxides' values were calculated beforehand in our DFT code, with the same PAW files. A threshold shift is the vacuum step of a blank, which is the same stack with a layer of HfO₂, less this stack's. The learned potential is poor for open 4f shells, so it melted Y in place of Ho, and only the DFT relaxation tells the two apart. There Ho is trivalent, with its 4f electrons held in the core, so their levels are left out of the gap.", "check_against_measurements": "This method missed its check: for six elements, differences between mean shifts were 0.32 V off, where 0.25 was allowed and predicting no change gives 0.44. That supports a large change's direction, and not its size. The other quantities are unchecked. No measured shift was compared for Ba. No measured shift was compared for Ho.", "limits": "There is no silicon channel, gate metal or fixed charge, and the layer was put at the interface by hand. The potentials have no explicit long-range electrostatics. PET-MAD's energies favour large dipoles more than r²SCAN's do, so it probably exaggerates differences between layers. The slab's free faces can set its gap. The melt's height is fixed by an assumed volume for each oxide, which the added thickness mostly repeats.", "note": "This is one small glass. Its step scatters from glass to glass by 0.6 to 1.2 V, depending on the layer, so only the mean of many is a prediction. A state's shares are as our DFT code divides it among the atoms, and another division would give other shares.", "caution": "Some of these results are doubtful; see the notes after them.", "zero_of_the_shifts": "The blank only adds HfO₂ to HfO₂, which should shift nothing, yet its vacuum step lies 0.26 ± 0.05 V from that of the stack with no layer, for an unknown cause. So the zero of these shifts is unsure by about that much, and those from the blank were mostly more negative than the measured ones.", "threshold_shift_of_all_cells_V": {"mean": -0.553, "standard_error": 0.078, "cells": 128, "mean_from_the_stack_with_no_layer": -0.289}, "r2SCAN": {"vacuum_step_hafnia_less_silica_eV": -1.663, "slab_gap_eV": 3.963, "highest_filled_state_shares": {"O": 0.94, "Si": 0.01, "Hf": 0.04, "Ho": 0.01, "Ba": 0.01}, "lowest_empty_state_shares": {"O": 0.4, "Si": 0.0, "Hf": 0.6, "Ho": 0.0, "Ba": 0.0}, "threshold_shift_V": 0.235, "largest_force_left_eV_per_angstrom": 0.053, "dopants": {"Ba": {"effective_coordination_number": 5.39, "oxygen_bond_angstrom": 2.741, "share_of_its_oxygens_on_Si": 0.77, "share_of_its_oxygens_on_Hf": 0.23}, "Ho": {"effective_coordination_number": 5.61, "oxygen_bond_angstrom": 2.258, "share_of_its_oxygens_on_Si": 0.41, "share_of_its_oxygens_on_Hf": 0.67}}, "Si_O_Si_bridges": 41, "oxygens_on_one_Si": 14, "O_O_bonds": 0}, "structure_from_the_learned_potentials": {"cell_angstrom": [10.5, 10.5, 29.0], "elements": "O Si Si Si O O O Si O O O Si Si O Si O Si Si Si O Si O O Si O O O Si Si O O O O O Si O O Si O O Si O O O O Si O O Si O O O O Si O Si O O O Si Si O O Si O O O O O O O O O O O O O O O Hf O O O Hf O O O Hf O O Hf O Hf O O O O Hf O O O Hf O O Hf O O Hf Hf Hf O O O Hf O Hf O O O O O Hf Hf Hf Hf O O O Hf Hf O O Hf O O O Hf Hf Hf O Hf O O O O Ho Ho Ba Ba O O O O O O Ho Ho Ho O O O Ho O", "tags": "0011110000011011100100011010011000111010011111001101010011111000110111101221211111121212122121112112222112212112212122121212211112221222112122211111111111111111111", "positions_angstrom": [[3.377, 3.662, 5.679], [4.443, 4.417, 6.662], [7.024, 6.37, 8.905], [3.191, 9.282, 11.734], [6.931, 7.959, 12.442], [1.421, 6.524, 11.495], [4.053, 10.207, 8.127], [3.452, 9.07, 7.124], [10.32, 10.194, 5.492], [0.429, 7.787, 6.775], [9.6, 4.135, 6.99], [4.412, 10.064, 14.415], [4.922, 10.13, 9.519], [0.727, 4.237, 5.035], [7.419, 5.342, 15.963], [3.828, 10.36, 10.705], [0.645, 7.929, 11.066], [1.226, 7.245, 8.124], [0.24, 4.218, 8.109], [3.354, 5.287, 12.866], [5.361, 7.169, 6.607], [0.87, 9.965, 7.947], [9.397, 2.346, 5.001], [7.05, 8.549, 10.969], [0.72, 1.247, 9.852], [4.699, 8.564, 6.22], [5.243, 2.038, 16.807], [9.644, 3.925, 5.403], [10.428, 0.563, 8.622], [1.597, 9.22, 11.445], [8.911, 0.328, 9.21], [4.219, 6.012, 6.54], [7.773, 5.666, 7.634], [6.551, 6.678, 5.615], [0.904, 2.762, 10.512], [4.998, 3.244, 10.54], [10.38, 3.722, 9.595], [0.819, 9.331, 6.447], [2.634, 2.904, 15.852], [2.749, 7.837, 7.962], [1.814, 3.294, 5.881], [7.754, 7.392, 9.962], [0.501, 2.787, 12.034], [1.548, 5.802, 16.757], [6.928, 6.319, 14.786], [3.035, 6.238, 11.605], [6.019, 4.172, 6.27], [0.948, 5.666, 8.22], [7.563, 0.814, 9.995], [6.133, 0.677, 9.235], [9.992, 1.498, 7.369], [9.789, 8.109, 11.83], [1.41, 1.772, 5.471], [3.77, 3.983, 9.766], [2.364, 9.515, 5.996], [7.235, 5.285, 6.125], [3.705, 7.734, 11.72], [2.425, 3.203, 10.152], [0.546, 7.851, 9.453], [6.548, 3.702, 10.751], [4.03, 2.15, 15.715], [4.112, 3.984, 8.187], [5.928, 7.349, 8.135], [10.37, 1.303, 5.787], [6.71, 5.009, 9.756], [6.802, 4.263, 12.229], [1.483, 3.366, 7.479], [7.62, 10.129, 11.154], [5.67, 8.826, 10.131], [7.555, 2.392, 10.459], [3.612, 5.536, 10.254], [8.346, 4.826, 5.008], [8.288, 6.62, 20.166], [3.354, 5.258, 22.181], [10.353, 0.007, 22.178], [8.639, 1.336, 20.477], [6.853, 7.786, 21.991], [9.998, 8.465, 17.764], [3.659, 4.094, 18.997], [3.367, 8.106, 19.768], [3.515, 6.558, 18.365], [1.54, 1.188, 20.409], [3.065, 1.074, 18.248], [10.354, 3.784, 23.567], [7.558, 0.074, 16.046], [8.602, 2.49, 23.938], [8.896, 3.36, 18.951], [1.603, 1.121, 22.461], [9.111, 8.346, 15.051], [5.103, 7.743, 23.946], [3.354, 3.783, 23.564], [10.332, 5.974, 18.855], [5.105, 1.12, 22.461], [3.534, 8.992, 17.876], [1.503, 8.97, 19.558], [7.126, 0.833, 18.53], [3.352, 2.532, 21.977], [6.885, 1.724, 14.987], [5.081, 1.638, 20.16], [1.607, 4.931, 23.998], [3.353, 0.005, 22.175], [8.604, 6.376, 22.478], [1.603, 2.49, 23.931], [10.154, 0.734, 18.1], [1.786, 5.286, 18.671], [8.604, 10.187, 23.995], [10.354, 5.26, 22.185], [6.833, 8.312, 19.962], [10.353, 9.04, 23.573], [10.338, 2.019, 19.638], [1.508, 8.496, 15.919], [5.104, 2.489, 23.933], [10.346, 2.536, 21.98], [10.426, 7.197, 15.897], [5.104, 4.93, 23.996], [10.286, 7.877, 19.741], [10.345, 7.787, 21.992], [8.601, 7.744, 23.953], [8.315, 1.713, 13.814], [6.852, 2.534, 21.978], [6.615, 5.633, 17.404], [8.603, 1.123, 22.463], [7.019, 2.317, 19.838], [5.106, 6.372, 22.474], [6.855, 3.782, 23.566], [5.861, 0.147, 13.99], [5.057, 9.284, 20.014], [0.317, 5.949, 14.4], [8.45, 9.958, 17.748], [3.354, 9.039, 23.57], [6.856, 5.259, 22.183], [1.605, 10.186, 23.992], [8.452, 5.238, 18.66], [5.102, 10.185, 23.992], [1.601, 7.744, 23.945], [8.605, 4.932, 23.999], [5.149, 5.339, 18.774], [3.12, 2.286, 19.748], [6.854, 9.038, 23.572], [1.783, 6.549, 20.316], [1.604, 6.373, 22.475], [6.854, 0.005, 22.178], [3.351, 7.783, 21.989], [8.666, 9.183, 19.865], [4.801, 8.641, 15.101], [7.062, 8.621, 14.525], [2.092, 4.704, 14.785], [10.027, 0.37, 12.697], [9.141, 5.659, 12.452], [6.859, 8.63, 17.98], [4.894, 2.664, 14.394], [3.349, 9.891, 13.218], [1.261, 3.424, 19.197], [8.9, 5.644, 16.616], [7.137, 3.854, 15.423], [3.376, 7.416, 16.276], [5.383, 4.782, 13.864], [1.555, 10.03, 17.57], [5.255, 6.679, 20.244], [6.635, 4.28, 19.564], [4.011, 5.539, 15.421], [5.078, 0.106, 18.011], [3.672, 0.503, 15.531]]}, "structure_after_r2SCAN": {"cell_angstrom": [10.5, 10.5, 29.0], "elements": "O Si Si Si O O O Si O O O Si Si O Si O Si Si Si O Si O O Si O O O Si Si O O O O O Si O O Si O O Si O O O O Si O O Si O O O O Si O Si O O O Si Si O O Si O O O O O O O O O O O O O O O Hf O O O Hf O O O Hf O O Hf O Hf O O O O Hf O O O Hf O O Hf O O Hf Hf Hf O O O Hf O Hf O O O O O Hf Hf Hf Hf O O O Hf Hf O O Hf O O O Hf Hf Hf O Hf O O O O Ho Ho Ba Ba O O O O O O Ho Ho Ho O O O Ho O", "tags": "0011110000011011100100011010011000111010011111001101010011111000110111101221211111121212122121112112222112212112212122121212211112221222112122211111111111111111111", "positions_angstrom": [[3.377, 3.662, 5.679], [4.443, 4.417, 6.662], [7.029, 6.377, 8.9], [3.177, 9.272, 11.709], [6.944, 7.94, 12.405], [1.411, 6.545, 11.496], [4.053, 10.207, 8.127], [3.452, 9.07, 7.124], [10.32, 10.194, 5.492], [0.429, 7.787, 6.775], [9.6, 4.135, 6.99], [4.327, 9.846, 14.412], [4.925, 10.137, 9.514], [0.727, 4.237, 5.035], [7.282, 5.126, 15.871], [3.856, 10.365, 10.722], [0.641, 7.935, 11.034], [1.226, 7.245, 8.124], [0.24, 4.218, 8.109], [3.318, 5.259, 12.876], [5.361, 7.169, 6.607], [0.87, 9.965, 7.947], [9.397, 2.346, 5.001], [7.057, 8.563, 10.94], [0.717, 1.242, 9.854], [4.699, 8.564, 6.22], [5.079, 1.876, 16.876], [9.644, 3.925, 5.403], [10.428, 0.563, 8.622], [1.604, 9.227, 11.351], [8.91, 0.327, 9.209], [4.219, 6.012, 6.54], [7.773, 5.666, 7.634], [6.551, 6.678, 5.615], [0.92, 2.753, 10.513], [4.999, 3.25, 10.531], [10.394, 3.707, 9.597], [0.819, 9.331, 6.447], [2.506, 2.633, 15.736], [2.749, 7.837, 7.962], [1.814, 3.294, 5.881], [7.772, 7.415, 9.936], [0.571, 2.733, 12.05], [1.416, 5.486, 16.641], [6.758, 6.089, 14.696], [3.017, 6.232, 11.618], [6.019, 4.172, 6.27], [0.948, 5.666, 8.22], [7.56, 0.826, 9.98], [6.129, 0.686, 9.224], [9.992, 1.498, 7.369], [9.795, 8.191, 11.798], [1.41, 1.772, 5.471], [3.768, 3.986, 9.762], [2.364, 9.515, 5.996], [7.235, 5.285, 6.125], [3.7, 7.725, 11.728], [2.438, 3.187, 10.147], [0.504, 7.839, 9.432], [6.548, 3.705, 10.748], [3.935, 1.926, 15.711], [4.112, 3.984, 8.187], [5.928, 7.349, 8.135], [10.37, 1.303, 5.787], [6.725, 5.034, 9.785], [6.756, 4.222, 12.246], [1.483, 3.366, 7.479], [7.606, 10.139, 11.138], [5.674, 8.827, 10.111], [7.554, 2.402, 10.437], [3.599, 5.531, 10.268], [8.346, 4.826, 5.008], [8.121, 6.279, 20.061], [3.159, 4.905, 22.063], [10.158, -0.346, 22.06], [8.431, 1.011, 20.357], [6.658, 7.432, 21.872], [9.827, 8.189, 17.669], [3.462, 3.784, 18.873], [3.205, 7.763, 19.673], [3.323, 6.258, 18.245], [1.347, 0.862, 20.304], [2.853, 0.763, 18.176], [10.159, 3.431, 23.448], [7.625, -0.209, 15.902], [8.407, 2.137, 23.82], [8.716, 3.06, 18.873], [1.409, 0.768, 22.342], [8.969, 7.865, 14.858], [4.908, 7.39, 23.828], [3.159, 3.429, 23.445], [10.16, 5.674, 18.718], [4.91, 0.766, 22.342], [3.378, 8.693, 17.813], [1.326, 8.618, 19.484], [6.938, 0.573, 18.374], [3.157, 2.178, 21.859], [6.824, 1.488, 14.939], [4.887, 1.302, 20.031], [1.412, 4.577, 23.879], [3.159, -0.349, 22.056], [8.409, 6.023, 22.36], [1.408, 2.137, 23.813], [10.007, 0.428, 18.046], [1.616, 4.967, 18.555], [8.409, 9.834, 23.876], [10.16, 4.907, 22.067], [6.64, 7.964, 19.833], [10.158, 8.686, 23.455], [10.148, 1.72, 19.569], [1.379, 8.215, 15.889], [4.909, 2.136, 23.814], [10.151, 2.182, 21.861], [10.324, 6.878, 15.822], [4.909, 4.576, 23.878], [10.092, 7.543, 19.635], [10.15, 7.434, 21.873], [8.406, 7.391, 23.834], [8.168, 1.572, 13.705], [6.657, 2.18, 21.86], [6.498, 5.44, 17.312], [8.408, 0.77, 22.345], [6.822, 2.022, 19.713], [4.911, 6.018, 22.356], [6.66, 3.429, 23.448], [5.794, -0.104, 14.008], [4.884, 8.958, 19.943], [0.301, 5.72, 14.3], [8.294, 9.701, 17.693], [3.159, 8.685, 23.451], [6.661, 4.905, 22.064], [1.41, 9.832, 23.873], [8.276, 4.924, 18.544], [4.908, 9.832, 23.874], [1.406, 7.39, 23.826], [8.411, 4.578, 23.88], [4.948, 5.013, 18.561], [2.915, 1.993, 19.651], [6.659, 8.684, 23.454], [1.604, 6.196, 20.212], [1.409, 6.02, 22.356], [6.66, -0.348, 22.06], [3.156, 7.43, 21.871], [8.47, 8.84, 19.793], [4.654, 8.372, 15.007], [6.951, 8.407, 14.505], [2.014, 4.452, 14.679], [10.03, 0.356, 12.619], [8.946, 5.862, 12.529], [6.662, 8.399, 17.866], [4.823, 2.41, 14.389], [3.261, 9.859, 13.21], [1.075, 3.126, 19.145], [8.774, 5.37, 16.505], [6.987, 3.623, 15.395], [3.244, 7.161, 16.188], [5.271, 4.524, 13.847], [1.376, 9.693, 17.558], [5.066, 6.324, 20.09], [6.423, 3.971, 19.393], [3.934, 5.225, 15.472], [4.854, -0.148, 17.993], [3.662, 0.248, 15.596]]}, "notes_on_the_results": {"known_limit": "Where our DFT code holds a lanthanide's 4f shell in the core, it uses pslibrary's PAW files with an added f projector. That projector was set by agreement with VASP, so a repeat in VASP isn't wholly independent. "}, "run_times": ["melt and quench of 2 cells with the learned potential PET-MAD, 64 runs (163 atoms): 2,783 to 5,676 s each on 4 vCPUs (AMD EPYC, Intel Xeon).", "r²SCAN relaxation in our DFT code, 128 runs (163 atoms): 131 to 1,271 s each on 16 vCPUs (AMD EPYC, Intel Xeon).", "HSE06 single point in our DFT code, 4 runs (163 atoms): 660 to 1,453 s each on 16 vCPUs (Intel Xeon)."]}